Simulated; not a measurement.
{"formula": "Ti2CrCoIr2Ga2", "space_group": "P-4m2", "property": "relaxed structure and formation energy", "method": {"name": "r²SCAN", "program": "dft", "known_error": "On magnetic metals in our tests, it missed measured formation enthalpies by 0.08 eV per atom and volumes by 2% on average. Its competing phases and elements may have used any of our builds. Put on one zero, their energies agreed within 0.13 meV per atom in nine of ten, but about one magnetic run in fifty ended in another state."}, "notes": ["A learned potential took the relaxation's first steps, and DFT finished it. No distortion of lower symmetry was looked for, except any that an order of spins or orbitals brings, so the crystal may be unstable against one.", "The values with spin–orbit coupling rest on a further run, with no atom moved and the spins started along c. All the others leave it out.", "The hull is built from a list of measured and predicted phases of these elements, in the same method. Most of those were relaxed by a learned potential and then loosely by DFT, which in a few left the potential's cell as it was.", "In our tests the cohesive energies of 22 transition metals missed by 0.4 eV per atom on average, and a compound carries its elements' errors in proportion.", "A label such as Ir1 counts that element's sites, in the structure's order.", "Our list of phases has no other structure of this formula, so none was compared.", "r²SCAN puts the magnetic metals Cr, Fe and Co too low in energy beside many of their compounds, so one that has been made can seem unstable, most of all where that element is among its competing phases. In our tests, the formation energies of CoSb, Co₂P, Zr₂Co, HfCo₂, FeGe, FeSi and Cr₃Si lay about 0.1 to 0.2 eV per atom above measured ones, but those of Pt's alloys with Cr or Fe (CrPt₃, FePt, FePt₃ and Fe₃Pt) lay about as far below.", "r²SCAN can give a metal moments that are too large, or that the real one lacks, and can choose the wrong order."], "caution": "Some of these results are doubtful; see the notes after them.", "structure": {"cell": {"a": 4.265, "c": 6.093}, "sites": [["Ti", "2g", 0, 0.5, 0.258], ["Cr", "1a", 0, 0, 0], ["Co", "1c", 0.5, 0.5, 0.5], ["Ir", "1b", 0.5, 0.5, 0], ["Ir", "1d", 0, 0, 0.5], ["Ga", "2g", 0, 0.5, 0.7418]], "relaxed_in": "r²SCAN", "before_relaxation": {"source": "a calculated one from the Open Quantum Materials Database", "space_group": "P-4m2", "cell": {"a": 4.281, "c": 6.058}, "sites": [["Ti", "2g", 0, 0.5, 0.2522], ["Cr", "1a", 0, 0, 0], ["Co", "1c", 0.5, 0.5, 0.5], ["Ir", "1b", 0.5, 0.5, 0], ["Ir", "1d", 0, 0, 0.5], ["Ga", "2g", 0, 0.5, 0.7452]]}}, "values": {"formation_energy_eV_per_atom": -0.678, "energy_above_hull_meV_per_atom": 0, "cohesive_energy_eV_per_atom": 5.37, "band_gap_eV": 0.0, "states_at_fermi_level_per_eV_per_atom": 0.15, "unenhanced_sommerfeld_coefficient_mJ_per_K2_per_mol_of_atoms": 0.34, "density_g_per_cm3": 10.94, "volume_Å3_per_atom": 13.86, "magnetic_order": "ferrimagnetic", "kind_of_order_is_decided_in_this_method": true, "net_moment_μB_per_formula_unit": 0.99, "formation_energy_with_spin_orbit_eV_per_atom": -0.671, "band_gap_with_spin_orbit_eV": 0.0, "states_at_fermi_level_with_spin_orbit_per_eV_per_atom": 0.14, "dimensions_of_bonding": 3, "is_polar": false, "nearest_neighbours_Å": {"Co–Ga": 2.59, "Ir–Ga": 2.59, "Ti–Co": 2.59, "Ti–Ir": 2.59, "Ti–Cr": 2.65}, "neighbours": {"Ti": "2 Co at 2.59 Å, 4 Ir (2 at 2.59 and 2 at 2.65 Å), 2 Cr at 2.65 Å and 5 Ga (1 at 2.95 and 4 at 3.02 Å)", "Cr": "4 Ti at 2.65 Å, 4 Ga at 2.65 Å and 6 Ir (4 at 3.02 and 2 at 3.05 Å)", "Co": "4 Ga at 2.59 Å, 4 Ti at 2.59 Å and 6 Ir (4 at 3.02 and 2 at 3.05 Å)", "Ir1": "4 Ti at 2.65 Å, 4 Ga at 2.65 Å, 4 Cr at 3.02 Å and 2 Co at 3.05 Å", "Ir2": "4 Ga at 2.59 Å, 4 Ti at 2.59 Å, 4 Co at 3.02 Å and 2 Cr at 3.05 Å", "Ga": "2 Co at 2.59 Å, 4 Ir (2 at 2.59 and 2 at 2.65 Å), 2 Cr at 2.65 Å and 5 Ti (1 at 2.95 and 4 at 3.02 Å)"}, "lowest_mixture_of_other_formulas": [{"formula": "TiIrGa", "space_group": "P-62m", "share_of_atoms": 0.375, "formation_energy_eV_per_atom": -0.865, "structure_is_from": "Alexandria"}, {"formula": "Co2TiGa", "space_group": "Fm-3m", "share_of_atoms": 0.25, "formation_energy_eV_per_atom": -0.509, "structure_is_from": "the Materials Project"}, {"formula": "Ir2TiGa", "space_group": "I4/mmm", "share_of_atoms": 0.25, "formation_energy_eV_per_atom": -0.874, "structure_is_from": "OQMD"}, {"formula": "Cr", "share_of_atoms": 0.125}], "energy_above_that_mixture_meV_per_atom": -8}, "notes_on_the_results": {"notes": ["The states at the Fermi level are averaged over about 0.1 eV. Its bands overlap so little that this average may be what gives it most of them, so they and the Sommerfeld coefficient are only rough.", "The formation energy is relative to ω-Ti (lower in r²SCAN than its usual form), antiferromagnetic bcc Cr, ferromagnetic fcc Co (lower in r²SCAN than its usual form), fcc Ir and α-Ga.", "It has no gap, as the valence and conduction bands overlap, by at least 0.19 eV.", "With spin–orbit coupling it has no gap, as the valence and conduction bands, of both spins together, overlap by at least 0.19 eV. Without it there is none, as they overlap by at least 0.19 eV. The two overlaps come from different k-points, so a change in them needn't all be the coupling's."]}, "run_times": {"relaxation_and_ground_state": ["The learned potential PET-OMat, first guess at the structure, which DFT may not use (8 atoms): 11 s on 4 vCPUs (AMD EPYC).", "r²SCAN single point, 9 runs (8 atoms): from 12 s (392 k-points, light settings) to 47 s (768 k-points, spin-polarised) on 4 vCPUs (AMD EPYC), summing to 3.8 min.", "r²SCAN single point, 7 runs (spin-polarised, light settings): from 14 s (16 atoms, 200 k-points) to 37 s (32 atoms, 100 k-points) on 16 vCPUs (AMD EPYC), summing to 3.1 min.", "r²SCAN relaxation, 2 runs (8 atoms, spin-polarised): 18 s (360 k-points, 6 steps) and 22 s (768 k-points, 5 steps) on 16 vCPUs (AMD EPYC).", "r²SCAN single point with band energies, 2 runs (8 atoms, 768 k-points, spin-polarised): 20 s (bands at 605 k-points) and 26 s (bands at 193 k-points) on 16 vCPUs (AMD EPYC).", "r²SCAN single point with band energies, 4 runs (8 atoms, 768 k-points, spin-polarised): from 27 s (bands at 13 k-points) to 51 s (bands at 20 k-points) on 4 vCPUs (AMD EPYC), summing to 2.7 min.", "r²SCAN single point with density of states (8 atoms, 245 k-points, 1,960-point k-mesh for the density of states, spin-polarised): 17 s on 16 vCPUs (AMD EPYC).", "r²SCAN+SOC single point with density of states (8 atoms, 245 k-points, 1,960-point k-mesh for the density of states): 43 s on 16 vCPUs (AMD EPYC).", "r²SCAN+SOC single point with band energies (8 atoms, 245 k-points, bands at 17 k-points): 18 s on 16 vCPUs (AMD EPYC).", "Together these used 2.0 vCPU-hours."]}}